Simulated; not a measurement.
{"formula": "Pd4S", "space_group": "P-42_1c", "property": "orbital make-up of the electronic states", "method": {"name": "r²SCAN, with Löwdin's projections of the states", "program": "our DFT code", "known_error": "In our tests on 61 crystals, our DFT code and VASP agreed within 0.05 eV on a centre and 1 point on a share nine times in ten, but another choice of orbitals often changes a share by 10 to 60% of itself, and typically moves a centre by 0.1 eV, or by 0.3 for an early metal's d and 0.7 for a metal's p."}, "notes": ["Our DFT code projects the states on free atoms' orbitals, made orthogonal by Löwdin's method, and our own script averages over energy, so counts and shares are approximate.", "A shell's centre is the mean energy of the middle 80% of its filled states, over all its element's atoms, and its marks are the means around their 10% and 90% points. Its count includes its share of the bonds, so a formally empty shell has one too.", "Energies are from the Fermi level, and states are counted down to −12 eV, or −17 for S 3p. A shell may have gaps between its marks, so its centre is a mean and needn't be a level. Weight in a distant band can pull a mark far out, and the centre too.", "Densities of states are of both spins, and are converged to about 5%, except beside narrow peaks and in dips. Those at the Fermi level are averaged over about 0.1 eV, so beside a steep edge they take in its tail.", "The rest of the states lies in shells that aren't named, such as most elements' outer s, or in no orbital, as between the atoms. Most metals' empty p shells aren't projected on, so their neighbours' counts and shares take in part of that weight."], "values": {"filled_shells": {"Pd 4d": {"electrons_per_atom": 9.3, "centre_eV": -2.58, "lower_mark_eV": -4.8, "upper_mark_eV": -0.8}, "S 3p": {"electrons_per_atom": 4.2, "centre_eV": -6.36, "lower_mark_eV": -7.7, "upper_mark_eV": -1.6}}, "states_at_the_fermi_level_per_eV_per_atom": 0.49, "mean_states_per_eV_per_atom_in_ranges_from_the_fermi_level": {"−1.5 to 0 eV": 1.49, "−0.3 to 0 eV": 0.6, "0 to 0.3 eV": 0.43, "0 to 1.5 eV": 0.28}, "shares_at_the_fermi_level_percent": {"Pd 4d": 73, "S 3p": 16, "the rest": 11}, "states_at_the_fermi_level_per_eV_per_atom_of_its_element": {"Pd 4d": 0.45, "S 3p": 0.39}}, "structure": {"cell": {"a": 5.151, "c": 5.616}, "sites": [["Pd", "8e", 0.1485, 0.2678, 0.3422], ["S", "2a", 0, 0, 0]], "relaxed_in": "r²SCAN", "starting_structure": "a calculated one from the Materials Project"}, "ground_state": {"method": "r²SCAN", "program": "our DFT code", "energy_above_hull_meV_per_atom": 0, "magnetic_order": "none"}, "notes_on_the_results": {"notes": ["Within 1.5 eV of the Fermi level the density of states, per eV and atom and averaged over about 0.1 eV, is highest (2.36) at −1.25 eV. Within 1.5 eV of the Fermi level it is lowest (0.058) at +1.30 eV."]}, "run_times": {"this_property": ["Our DFT code, r²SCAN single point with density of states (10 atoms, 7×7×7 k-mesh, 2,028-point k-mesh for the density of states): 16 s on 16 vCPUs (AMD EPYC)."]}}